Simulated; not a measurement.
{"formula": "BiAuO3", "space_group": "Pbcm", "property": "large polarons", "method": {"name": "r²SCAN, by Fröhlich's model and Feynman's solution of it, from the band masses, the Born charges and the vibrations at Γ", "program": "dft", "known_error": "In our tests on six simple semiconductors and halides, the electrons' coupling lay within 20% of the value that follows from measurements in five (listed by Devreese, arXiv:cond-mat/0004497) and was half of it in CuCl (whose measured phonon we took from memory), and holes, edges of d or f bands and compounds of Pb, Bi or Po weren't tested."}, "notes": ["Spin–orbit coupling is left out. Where an edge is made of the levels of Bi or Au, other than s levels, it can change that carrier's mass severalfold, and the other values change with the mass.", "Masses are in electron masses, at the polar phonons' energy from each band edge, and α is the Fröhlich coupling. The model leaves out short-range forces, which can trap a carrier whatever its α.", "Here k is in the reciprocal vectors of the cell that is given."], "caution": "Some of these results are doubtful; see the notes after them.", "values": {"electron_frohlich_coupling": 2.25, "electron_polaron_binding_meV": 79, "electron_polaron_mass_m_e": 1.4, "hole_frohlich_coupling": 2.31, "hole_polaron_binding_meV": 81, "hole_polaron_mass_m_e": 1.5, "mean_longitudinal_polar_phonon_meV": 34}, "structure": {"cell": {"a": 4.057, "b": 13.06, "c": 5.599}, "sites": [["Bi", "4d", 0.2044, 0.0765, 0.25], ["Au", "4d", 0.4119, 0.8293, 0.25], ["O", "4c", 0.3461, 0.25, 0], ["O", "8e", 0.2299, 0.5732, 0.5109]], "relaxed_in": "r²SCAN", "starting_structure": "a guess, made by putting other elements into another crystal's structure, and relaxing or resizing it with learned potentials"}, "ground_state": {"method": "r²SCAN", "program": "dft", "energy_above_hull_meV_per_atom": 5, "magnetic_order": "none"}, "notes_on_the_results": {"notes": ["ε∞ is 7.01 and ε₀ is 26.8, and 1/ε∞ − 1/ε₀, as a mean over directions, is 0.106. The longitudinal polar modes that screen most lie between 14 and 81 meV. One mean stands for them only roughly.", "Electrons, at the zone-boundary point k = (0, 0, 0.5): the conductivity mass is 0.88, and α uses ⟨√m⟩² = 0.95, over 2 bands. Summed over the polar modes, α is 2.25, and with a mean phonon of 34 meV the length √(ħ/2mω) is 10.9 Å. The polaron is bound by 78.7 meV, and its mass is 1.4. The bands' mixing, which is left out, would make the polaron heavier. By direction and band, the masses run from about 0.51 to 2.5 or more, so one mass stands for them only roughly.", "Holes, at Γ: the conductivity mass is 0.92, and α uses ⟨√m⟩² = 1.0. Summed over the polar modes, α is 2.31, and with a mean phonon of 34 meV the length √(ħ/2mω) is 10.5 Å. The polaron is bound by 81.2 meV, and its mass is 1.5. With the band's anisotropy, the coupling is taken to add to the polaron's mass as α = 2.60 would in a round band. By direction and band, the masses run from about 0.54 to 2.5 or more, so one mass stands for them only roughly.", "With so narrow a calculated gap, ε∞ and a light band's mass can be far off, and the polarons' values with them.", "The remaining notes are on the crystal's structure and ground state.", "In our tests on compounds of Rh, Ir, Pd, Pt or Au with oxygen or a halogen, so narrow a gap in r²SCAN was typically 45 to 65% narrower than HSE06's, which may itself be too wide."]}, "run_times": {"this_property": ["r²SCAN DFPT Γ-point phonons, permittivity and Born charges with their ground state (20 atoms, 80 k-points, further k-points of its own for the field's response): 2.5 min on 16 vCPUs (Intel Xeon).", "r²SCAN single point with band energies, 2 runs (20 atoms, 32 k-points, bands at 56 k-points): 13 to 20 s each on 16 vCPUs (Intel Xeon).", "r²SCAN single point with band energies (20 atoms, 32 k-points, bands at 1 k-point): 18 s on 4 vCPUs (Intel Xeon).", "Together these used 50 vCPU-minutes."]}}